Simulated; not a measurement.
{"formula": "K2UTe3O12", "space_group": "R-3m", "property": "Bader charges", "method": {"name": "r²SCAN, with Bader's analysis of the density", "program": "our DFT code", "known_error": "In our tests on over 100 crystals, our DFT code's and VASP's mean charges of an element differed by 0.01 e in the median, and by about 0.3 e at most, in perchlorates, where our DFT code's match a calculation with all the electrons."}, "notes": ["A Bader charge is not an oxidation state: in a salt it's usually smaller, and in an alloy it also counts how the atoms share the space.", "Our own script averages the atoms' charges, and gives any maximum of the density on a bond between two like atoms of a non-metal or metalloid to those atoms.", "Electrons between the atoms, as in an electride, count as an atom's unless the density has a maximum there.", "The values leave out spin–orbit coupling.", "The remaining notes are on the crystal's structure and ground state.", "A partly filled 5f shell has several states in r²SCAN, and a calculation can end in one that is up to 0.1 eV per atom above the lowest, with another gap and another ranking of the magnetic orders.", "The ground state's moments on uranium are the spins alone, without the orbital moments that spin–orbit coupling brings. The real moments on uranium, and their order, may be quite different, or they may vanish.", "r²SCAN can give a metal moments that are too large, or that the real one lacks, and can choose the wrong order."], "caution": "The crystal's structure or ground state is in some doubt; see the notes after the results.", "values": {"mean_charges_e": {"K": 0.93, "U": 2.84, "Te": 3.33, "O": -1.22}, "mean_basin_volumes_Å3": {"K": 24.4, "U": 15.7, "Te": 9.1, "O": 16.3}}, "structure": {"cell": {"a": 7.329, "c": 18.93}, "sites": [["K", "6c", 0, 0, 0.3939], ["U", "3a", 0, 0, 0], ["Te", "9d", 0.5, 0, 0.5], ["O", "18h", 0.1315, 0.8685, 0.184], ["O", "18h", 0.1366, 0.8634, 0.9333]], "relaxed_in": "r²SCAN", "starting_structure": "a calculated one from the Alexandria database"}, "ground_state": {"method": "r²SCAN", "program": "our DFT code", "energy_above_hull_meV_per_atom": 42, "magnetic_order": "antiferromagnetic", "kind_of_order_is_decided_in_this_method": false}, "notes_on_the_results": {"notes": ["The basins leave out 2% of the cell, where the density is under 0.001 electrons per bohr³.", "The remaining notes are on the crystal's structure and ground state.", "The magnetic order is undecided, since the lowest states are too close to rank with confidence.", "The ground state's Fermi level lies about 0.8 eV above a gap of about 1.8 eV, with 4 electrons between them for every 36 atoms. r²SCAN puts the filled 5f levels of uranium too high and the empty ones too low, which can close a gap. Such salts are usually insulators, so the real crystal may well have a gap."]}, "run_times": {"this_property": ["Our DFT code, r²SCAN single point with Bader charges (36 atoms, 200 k-points, spin-polarised): 1.8 min on 16 vCPUs (Intel Xeon)."]}}